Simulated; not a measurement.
{"formula": "MgCdSn2As4", "space_group": "I-4", "property": "point defect", "of": {"defect": "O on As's site"}, "method": {"name": "r²SCAN+rVV10 supercell at one k-point, searched from several starting structures in PBEsol, corrected for its size, and set against HSE06's band edges", "program": "VASP 6.6.1, with our DFT code for the band edges and the permittivity, and pydefect 0.10.1 for the correction", "known_error": "Twenty donors' levels were 0.15 eV from measured ones on average, but the seven deeper than 0.1 eV were 0.4 off and the worst 1.4; formation energies were 0.5 eV off for Schottky and Frenkel pairs, nearly all in halides, and a like calculation of neutral oxygen vacancies was 0.8 eV off."}, "notes": ["Charges from +1 to −1 were calculated, in a supercell of 48 atoms whose images lie 11.3 Å apart. There, at one mean-value k-point, away from Γ, VASP relaxed eleven defect structures with PBEsol, and then, with r²SCAN+rVV10, the best at each charge that the defect held. A relaxation stops, often at its first step in the second functional, once it is predicted to gain under 4 meV more in the first or 8 meV in the second, and that gain is counted. One that runs out of steps may have up to 50 meV left. The size correction (after Kumagai and Oba) uses a static permittivity of 13.8 to 14.3 by axis.", "O₂ is taken as no richer than at 1000 K and 1 bar, and all else is at 0 K.", "Only the nearest neighbours are listed, so longer bonds may be left out."], "caution": "Some of these results are doubtful; see the notes after them.", "structure": {"cell": {"a": 6.094, "c": 11.909}, "sites": [["Mg", "2a", 0, 0, 0], ["Cd", "2c", 0, 0.5, 0.25], ["Sn", "2b", 0, 0, 0.5], ["Sn", "2d", 0, 0.5, 0.75], ["As", "8g", 0.2469, 0.2521, 0.8765]], "relaxed_in": "r²SCAN+rVV10", "starting_structure": "a calculated one from the Open Quantum Materials Database"}, "values": {"host_band_gap_eV": 0.84, "stable_charges": [1, -1], "transition_levels": [{"charges": "+1/-1", "above_valence_band_eV": 0.61, "below_conduction_band_eV": 0.23}], "formation_energy_with_fermi_level_at_valence_band_top_eV": {"+1": 2.62, "-1": 3.85}, "formation_energy_with_fermi_level_in_mid_gap_eV": 3.04, "growth_for_these_energies": {"favours_the_defect": "most", "chemical_potentials_from_elements_at_0_K_eV": {"O": -4.65, "As": -0.03}, "in_equilibrium_with": ["solid MgSnAs₂ from the Materials Project", "solid SnAs from the Materials Project", "solid MgO from the Materials Project"]}}, "ground_state": {"method": "r²SCAN+rVV10", "program": "our DFT code", "energy_above_hull_meV_per_atom": 0, "magnetic_order": "none"}, "notes_on_the_results": {"notes": ["Aligned by the mean electrostatic potential, HSE06's valence-band top lies 0.16 eV below r²SCAN+rVV10's, and its conduction-band bottom 0.15 eV above r²SCAN+rVV10's, whose gap is 0.53 eV with the supercell's settings. These values leave out spin–orbit coupling, which narrows the ground state's gap by 0.08 eV. Unless it is said below, a deep level stays put while those edges move, so its depth changes by that edge's shift.", "The level (+1/−1) takes more than one electron at once (negative U), and there the charge 0 lies 0.15 eV higher with its electron self-trapped (and its self-interaction taken out).", "At a charge of +1, it has 1 Mg at 2.02 Å and 2 Sn at 2.17 Å, where As had 1 Mg at 2.61 Å, 2 Sn at 2.61 Å and 1 Cd at 2.65 Å (of which 1 Cd is now 3.75 Å away), and lies 0.7 Å off the site. At a charge of −1, it has 1 Mg at 1.95 Å, 1 Sn at 2.03 Å and 1 Cd at 2.32 Å, where As had 1 Mg at 2.61 Å, 2 Sn at 2.61 Å and 1 Cd at 2.65 Å (of which 1 Sn is now 3.13 Å away), and lies 0.9 Å off the site.", "These further numbers aren't settled. The distortion that traps the electron costs 0.37 eV, so that its light would peak at 0.39 eV.", "With the Fermi level at the valence-band top, the formation energy is 3.38 eV at a charge of 0. By these runs that charge is never stable.", "The remaining notes are on the crystal's structure and ground state.", "At its size, the gap in r²SCAN+rVV10 is typically 20 to 40% too narrow, by our tests, and can be under half the real one."]}, "run_times": {"this_property": ["Our DFT code, r²SCAN single point, 2 runs (8 atoms): 11 s (4×4×4 k-mesh) and 19 s (200 k-points) on 4 vCPUs (AMD EPYC).", "Our DFT code, r²SCAN single point with band energies, 3 runs (8 atoms, 5×5×5 k-mesh): from 12 s (bands at 3 k-points) to 30 s (bands at 97 k-points) on 4 vCPUs (AMD EPYC), summing to 56 s.", "Our DFT code, HSE06 single point (8 atoms, 75 k-points): 43 s on 16 vCPUs (AMD EPYC).", "Our DFT code, r²SCAN DFPT Γ-point phonons, permittivity and Born charges with their ground state (8 atoms, 200 k-points, further k-points of its own for the field's response): 2.8 min on 16 vCPUs (AMD EPYC).", "pydefect, finite-size charge corrections, 13 runs: 2 to 3 s each on 4 vCPUs, summing to 29 s.", "Its runs, timed or not, include those on the perfect crystal, and any on an element, but not those behind its hull of competing phases."]}}